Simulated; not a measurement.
{"title": "Infrared bands before and after a step. Ligand's swap with surface hydrogen, on Si(100)-(2×1), with one H on each dimer atom: Hf(NEtMe)₄ swaps NEtMe for the hydrogen of Si–H", "sort": "ligand's swap with surface hydrogen", "process": "Steps of this sort occur in area-selective deposition. These molecules and this surface are one of many combinations that were calculated for comparison, and need not be a working process.", "equation": "Si–H* + Hf(NEtMe)₄ → Si–NEtMe* + HfH(NEtMe)₃", "notation": "A star marks what is bound to the surface. NEtMe is ethylmethylamido.", "surface": "Si(100)-(2×1), with one H on each dimer atom", "molecules": ["Hf(NEtMe)₄, tetrakis(ethylmethylamido)hafnium (TEMAH)"], "series": [{"series": "on several surfaces: Hf(NEtMe)₄ swaps NEtMe for the hydrogen of X–H", "what_changes": "the surface", "here": "Si(100)-(2×1), with one H on each dimer atom"}, {"series": "on Si(100)-(2×1), with one H on each dimer atom: M(NEtMe)₄ swaps NEtMe for the hydrogen of Si–H", "what_changes": "the central atom M", "here": "Hf"}, {"series": "on Si(100)-(2×1), with one H on each dimer atom: HfL₄ swaps L for the hydrogen of Si–H", "what_changes": "the ligand L", "here": "NEtMe"}], "method": {"structures": "The slab was cut from the bulk crystal, with 7 atomic layers and an H-capped back. The lowest 2 layers and their H are held. The cell has r²SCAN+rVV10's own lattice constants. This is the flat monohydride, whereas a wafer that was last cleaned in HF is rougher and richer in H. A learned potential (or in a few steps a rule) proposed the step's product, and r²SCAN+rVV10 in our DFT code relaxed it and the surface before the step. Lower forms may exist. The periodic cell is 10.87 by 10.87 Å at 90°, with about 10 Å of vacuum along z. For this record each method relaxed all but the 32 held atoms again, in that same cell, by our quasi-Newton optimiser on VASP's forces, to 0.015 eV/Å unless a doubt says otherwise.", "dft": "Plane-wave PAW DFT in VASP 6.6.1, with a cutoff of 520 eV, a 2×2 mesh of k-points shifted from Γ by 0.5 and 0.5 of a step, Gaussian smearing of 0.01 eV, a dipole correction, and no spin unless a note says so. A value is r²SCAN+rVV10's unless it names another method.", "vibrations": "Each method's force constants are from central differences of its forces, at ±0.03 Å, or ±0.015 Å for an H on C, N, O, F or another H. Only the atoms whose positions are listed move: the added and the reacting groups, some other groups whose bond to H the step stretches, shortens or turns, and some of the atoms that hold them. The others are held in place, and atoms that a translation of the slab relates share their constants.", "bands": "A band gathers nearby modes with one assignment, and gives their summed intensity and their mean wavenumber, weighted by the intensities of r²SCAN+rVV10's modes. Another method's modes, and those with every moving H replaced by D, are matched by overlap, and left out where that is poor. Modes under 300 cm⁻¹ aren't given, nor the slab's own, nor most that are dark because like groups move out of phase. A band's coupling is the kinetic energy that the held neighbours would have as free masses, as a share of its own. It's stated from 4%, where the band is less sure, and the band is left out from 8%, or from 30% for a ligand's own motion. Some that are given still lie among the slab's own phonons, and would mix with them.", "assignments": "Our code makes the assignments, by each bond's share of the potential energy and the bends' kinetic energies. Shares are rough for bends, and for bonds in a ring or a bridge, so a name with a share under half is unsure too. “On” lists a group's bonded neighbours, and a dash says nothing of a bond's order. Symmetric and antisymmetric compare a bridge's bonds to like atoms, and otherwise the like bonds of the atom that is named first. A skeletal bend changes the directions of the named atom's bonds to heavy atoms. Its share is scaled down above 1100 cm⁻¹, where such motion is mostly recoil. A force constant is the Cartesian one between the bond's two atoms, along the bond, and not a valence one.", "intensities": "An intensity is the usual double-harmonic one, per mole of cells, for only the named directions of the field. The normal one is from the slope of the whole cell's dipole, so it includes the slab's screening, and is that for a field in the vacuum. That slope is found from the forces in fields of ±0.1 V/Å. The in-plane one sums both directions, from PBEsol's Born charges by perturbation theory, with no dipole correction. These are rough on so few k-points, and what their sum misses zero by is taken off the slab's own heavy atoms. ", "anharmonicity": "“With anharmonicity” is an estimate for stretches of H, which takes each bond as a Morse oscillator whose exponent is from DFT's forces at ±0.06 Å, with one exponent for all of a carbon's H. It's rough for hydrogen-bonded groups."}, "known_errors": ["Against 31 measured bands of groups on semiconductors, r²SCAN+rVV10's wavenumbers (with anharmonicity for stretches of H, and otherwise harmonic) are a median 0.6% off, or 12 cm⁻¹, with 12 too high. 30 are within 6%, and the worst is 7% off. Of 23 differences of 20 cm⁻¹ or more between like bands, 23 have the right sign, and their median error is 30%. That passed our marks, which were a median of 2.5%, nine in ten within 6%, four signs in five, and differences to 50%.", "Intensities weren't checked on surfaces. In 21 measured bands of 8 small gases, r²SCAN+rVV10's are a median 18% off, and lie between 0.7 and 1.6 times the measured ones, which are themselves unsure by 10 to 20%.", "On 10 structures, letting one more shell of atoms move moved the bands above 1200 cm⁻¹ by a median of under 0.1% (at most 0.9%), and moved or split the lower ones by a median 0.7% (at most 7.4%). The former's intensities of over 10 km/mol changed by a median of under 1% (at most 87%).", "On 10 structures, a cutoff of 800 eV with finer grids (or on a metal a finer k-mesh and semicore shells) moved the bands above 1200 cm⁻¹ by a median 0.4% (at most 0.9%), and moved or split the lower ones by a median 0.2% (at most 2.1%). The former's intensities of over 10 km/mol changed by a median 3% (at most 25%).", "Wavenumbers are unscaled, and are for this one structure at rest, with its periodic images moving in phase. Overtones, Fermi resonances, line widths, temperature, other conformers and sites, and coupling to groups that are held are all left out."], "before_the_step": {"moving_atoms": "SiH", "modes_given": "3 of 6", "bands": [{"assignment": "Si–H stretch of SiH on three Si", "at": "Si55", "modes": 1, "harmonic_per_cm": {"r²SCAN+rVV10": 2156, "rev-vdW-DF2": 2081, "PBEsol": 2095}, "with_anharmonicity_per_cm": 2075, "harmonic_with_D_per_cm": 1551, "bond_Å": {"r²SCAN+rVV10": 1.493, "rev-vdW-DF2": 1.505, "PBEsol": 1.506}, "force_constant_eV_per_Å2": 16.1}, {"assignment": "bend of SiH on three Si", "at": "Si55", "modes": 2, "harmonic_per_cm": {"r²SCAN+rVV10": 619, "rev-vdW-DF2": 592, "PBEsol": 583}, "range_per_cm": [613, 621], "harmonic_with_D_per_cm": 458, "normal_intensity_km_per_mol": {"r²SCAN+rVV10": 0.2, "rev-vdW-DF2": 0.2, "PBEsol": 0.1}}], "agreement": "rev-vdW-DF2's wavenumbers lie a mean 3.9% below r²SCAN+rVV10's. PBEsol's wavenumbers lie a mean 4.3% below r²SCAN+rVV10's.", "positions_Å": "Si55 8.66 10.36 13.69; H79 8.28 10.74 15.09"}, "after_the_step": {"moving_atoms": "SiC₃H₈N", "modes_given": "27 of 39", "bands": [{"assignment": "antisymmetric C–H stretch of CH₃ on C", "at": "C94", "modes": 2, "harmonic_per_cm": {"r²SCAN+rVV10": 3098, "rev-vdW-DF2": 3013, "PBEsol": 3031}, "range_per_cm": [3095, 3101], "with_anharmonicity_per_cm": 2969, "harmonic_with_D_per_cm": 2295, "normal_intensity_km_per_mol": {"r²SCAN+rVV10": 10, "rev-vdW-DF2": 10, "PBEsol": 6.4}, "in_plane_intensity_km_per_mol": {"PBEsol": 40}, "bond_Å": {"r²SCAN+rVV10": 1.093, "rev-vdW-DF2": 1.102, "PBEsol": 1.103}, "force_constant_eV_per_Å2": 29.9}, {"assignment": "antisymmetric C–H stretch of CH₃ on N", "at": "C97", "modes": 1, "harmonic_per_cm": {"r²SCAN+rVV10": 3083, "rev-vdW-DF2": 3001, "PBEsol": 3010}, "with_anharmonicity_per_cm": 2949, "harmonic_with_D_per_cm": 2283, "normal_intensity_km_per_mol": {"r²SCAN+rVV10": 3.9, "rev-vdW-DF2": 2.8, "PBEsol": 4.3}, "in_plane_intensity_km_per_mol": {"PBEsol": 7.5}, "bond_Å": {"r²SCAN+rVV10": 1.093, "rev-vdW-DF2": 1.102, "PBEsol": 1.104}, "force_constant_eV_per_Å2": 29.6}, {"assignment": "C–H stretch of CH₃ on N", "at": "C97", "modes": 1, "harmonic_per_cm": {"r²SCAN+rVV10": 3032, "rev-vdW-DF2": 2948, "PBEsol": 2961}, "with_anharmonicity_per_cm": 2899, "harmonic_with_D_per_cm": 2239, "normal_intensity_km_per_mol": {"r²SCAN+rVV10": 15, "rev-vdW-DF2": 19, "PBEsol": 11}, "in_plane_intensity_km_per_mol": {"PBEsol": 20}, "bond_Å": {"r²SCAN+rVV10": 1.096, "rev-vdW-DF2": 1.105, "PBEsol": 1.106}, "force_constant_eV_per_Å2": 28.8}, {"assignment": "symmetric C–H stretch of CH₃ on C", "at": "C94", "modes": 1, "harmonic_per_cm": {"r²SCAN+rVV10": 3018, "rev-vdW-DF2": 2940, "PBEsol": 2949}, "with_anharmonicity_per_cm": 2890, "harmonic_with_D_per_cm": 2169, "normal_intensity_km_per_mol": {"r²SCAN+rVV10": 5.7, "rev-vdW-DF2": 1.7, "PBEsol": 6.0}, "in_plane_intensity_km_per_mol": {"PBEsol": 4.0}, "bond_Å": {"r²SCAN+rVV10": 1.093, "rev-vdW-DF2": 1.102, "PBEsol": 1.103}, "force_constant_eV_per_Å2": 29.9}, {"assignment": "C–H stretch of CH₂ on C and N", "at": "C95", "modes": 1, "harmonic_per_cm": {"r²SCAN+rVV10": 2993, "rev-vdW-DF2": 2909, "PBEsol": 2917}, "with_anharmonicity_per_cm": 2853, "harmonic_with_D_per_cm": 2213, "normal_intensity_km_per_mol": {"r²SCAN+rVV10": 6.8, "rev-vdW-DF2": 6.1, "PBEsol": 5.0}, "in_plane_intensity_km_per_mol": {"PBEsol": 9.8}, "bond_Å": {"r²SCAN+rVV10": 1.099, "rev-vdW-DF2": 1.108, "PBEsol": 1.11}, "force_constant_eV_per_Å2": 27.8}, {"assignment": "symmetric C–H stretch of CH₃ on N", "at": "C97", "modes": 1, "harmonic_per_cm": {"r²SCAN+rVV10": 2952, "rev-vdW-DF2": 2866, "PBEsol": 2884}, "with_anharmonicity_per_cm": 2818, "harmonic_with_D_per_cm": 2125, "normal_intensity_km_per_mol": {"r²SCAN+rVV10": 19, "rev-vdW-DF2": 16, "PBEsol": 20}, "in_plane_intensity_km_per_mol": {"PBEsol": 38}, "bond_Å": {"r²SCAN+rVV10": 1.1, "rev-vdW-DF2": 1.11, "PBEsol": 1.11}, "force_constant_eV_per_Å2": 27.7}, {"assignment": "C–H stretch of CH₂ on C and N", "at": "C95", "modes": 1, "harmonic_per_cm": {"r²SCAN+rVV10": 2912, "rev-vdW-DF2": 2829, "PBEsol": 2854}, "with_anharmonicity_per_cm": 2772, "harmonic_with_D_per_cm": 2123, "normal_intensity_km_per_mol": {"r²SCAN+rVV10": 0.6, "rev-vdW-DF2": 0.3, "PBEsol": 0.0}, "in_plane_intensity_km_per_mol": {"PBEsol": 160}, "bond_Å": {"r²SCAN+rVV10": 1.105, "rev-vdW-DF2": 1.114, "PBEsol": 1.115}, "force_constant_eV_per_Å2": 26.4}, {"assignment": "antisymmetric deformation of CH₃ on N", "at": "C97", "modes": 1, "harmonic_per_cm": {"r²SCAN+rVV10": 1502, "rev-vdW-DF2": 1456, "PBEsol": 1434}, "harmonic_with_D_per_cm": 1077, "normal_intensity_km_per_mol": {"r²SCAN+rVV10": 0.0, "rev-vdW-DF2": 0.0, "PBEsol": 0.0}, "in_plane_intensity_km_per_mol": {"PBEsol": 27}}, {"assignment": "antisymmetric deformation of CH₃ on C", "at": "C94", "share_percent": 74, "modes": 2, "harmonic_per_cm": {"r²SCAN+rVV10": 1482, "rev-vdW-DF2": 1439, "PBEsol": 1416}, "range_per_cm": [1475, 1494], "harmonic_with_D_per_cm": 1068, "normal_intensity_km_per_mol": {"r²SCAN+rVV10": 4.8, "rev-vdW-DF2": 4.4, "PBEsol": 6.4}, "in_plane_intensity_km_per_mol": {"PBEsol": 1.3}}, {"assignment": "antisymmetric deformation of CH₃ on N", "at": "C97", "share_percent": 66, "mixed_with": "antisymmetric deformation of CH₃ on C (20%)", "modes": 1, "harmonic_per_cm": {"r²SCAN+rVV10": 1467, "rev-vdW-DF2": 1422, "PBEsol": 1395}, "harmonic_with_D_per_cm": 1059, "normal_intensity_km_per_mol": {"r²SCAN+rVV10": 0.5, "rev-vdW-DF2": 0.5, "PBEsol": 1.0}, "in_plane_intensity_km_per_mol": {"PBEsol": 37}}, {"assignment": "scissor of CH₂ on C and N", "at": "C95", "share_percent": 65, "mixed_with": "antisymmetric deformation of CH₃ on C (15%)", "modes": 1, "harmonic_per_cm": {"r²SCAN+rVV10": 1458, "rev-vdW-DF2": 1416, "PBEsol": 1389}, "normal_intensity_km_per_mol": {"r²SCAN+rVV10": 0.3, "rev-vdW-DF2": 0.3, "PBEsol": 0.4}, "in_plane_intensity_km_per_mol": {"PBEsol": 23}}, {"assignment": "umbrella of CH₃ on N", "at": "C97", "modes": 1, "harmonic_per_cm": {"r²SCAN+rVV10": 1440, "rev-vdW-DF2": 1402, "PBEsol": 1376}, "normal_intensity_km_per_mol": {"r²SCAN+rVV10": 0.4, "rev-vdW-DF2": 0.5, "PBEsol": 0.3}, "in_plane_intensity_km_per_mol": {"PBEsol": 15}}, {"assignment": "umbrella of CH₃ on C", "at": "C94", "share_percent": 58, "mixed_with": "wag of CH₂ on C and N (32%)", "modes": 1, "harmonic_per_cm": {"r²SCAN+rVV10": 1389, "rev-vdW-DF2": 1352, "PBEsol": 1332}, "normal_intensity_km_per_mol": {"r²SCAN+rVV10": 14, "rev-vdW-DF2": 10, "PBEsol": 16}, "in_plane_intensity_km_per_mol": {"PBEsol": 11}}, {"assignment": "wag of CH₂ on C and N", "at": "C95", "share_percent": 50, "mixed_with": "umbrella of CH₃ on C (39%)", "modes": 1, "harmonic_per_cm": {"r²SCAN+rVV10": 1374, "rev-vdW-DF2": 1338, "PBEsol": 1315}, "normal_intensity_km_per_mol": {"r²SCAN+rVV10": 1.7, "rev-vdW-DF2": 4.4, "PBEsol": 1.4}, "in_plane_intensity_km_per_mol": {"PBEsol": 1.7}}, {"assignment": "twist of CH₂ on C and N", "at": "C95", "share_percent": 61, "modes": 1, "harmonic_per_cm": {"r²SCAN+rVV10": 1336, "rev-vdW-DF2": 1295, "PBEsol": 1284}, "normal_intensity_km_per_mol": {"r²SCAN+rVV10": 0.5, "rev-vdW-DF2": 0.6, "PBEsol": 1.1}, "in_plane_intensity_km_per_mol": {"PBEsol": 13}}, {"assignment": "rock of CH₃ on N", "at": "C97", "share_percent": 32, "mixed_with": "rock of CH₃ on C (20%)", "modes": 1, "harmonic_per_cm": {"r²SCAN+rVV10": 1240, "rev-vdW-DF2": 1203, "PBEsol": 1194}, "normal_intensity_km_per_mol": {"r²SCAN+rVV10": 4.9, "rev-vdW-DF2": 3.9, "PBEsol": 4.1}, "in_plane_intensity_km_per_mol": {"PBEsol": 23}}, {"assignment": "N–C stretch of CH₂ on C and N", "at": "C95", "share_percent": 37, "mixed_with": "N–C stretch of CH₃ on N (33%)", "modes": 1, "harmonic_per_cm": {"r²SCAN+rVV10": 1179, "rev-vdW-DF2": 1153, "PBEsol": 1181}, "harmonic_with_D_per_cm": 1173, "normal_intensity_km_per_mol": {"r²SCAN+rVV10": 2.0, "rev-vdW-DF2": 1.7, "PBEsol": 2.2}, "in_plane_intensity_km_per_mol": {"PBEsol": 160}, "bond_Å": {"r²SCAN+rVV10": 1.46, "rev-vdW-DF2": 1.464, "PBEsol": 1.455}, "force_constant_eV_per_Å2": 18.3}, {"assignment": "rock of CH₃ on N", "at": "C97", "share_percent": 49, "mixed_with": "rock of CH₃ on C (22%)", "modes": 2, "harmonic_per_cm": {"r²SCAN+rVV10": 1128, "rev-vdW-DF2": 1095, "PBEsol": 1080}, "range_per_cm": [1106, 1139], "normal_intensity_km_per_mol": {"r²SCAN+rVV10": 2.2, "rev-vdW-DF2": 2.2, "PBEsol": 1.6}, "in_plane_intensity_km_per_mol": {"PBEsol": 5.4}}, {"assignment": "C–C stretch of CH₃ on C", "at": "C94", "share_percent": 40, "mixed_with": "rock of CH₃ on C (23%)", "modes": 1, "harmonic_per_cm": {"r²SCAN+rVV10": 1076, "rev-vdW-DF2": 1050, "PBEsol": 1052}, "normal_intensity_km_per_mol": {"r²SCAN+rVV10": 0.1, "rev-vdW-DF2": 0.1, "PBEsol": 0.1}, "in_plane_intensity_km_per_mol": {"PBEsol": 1.1}, "bond_Å": {"r²SCAN+rVV10": 1.521, "rev-vdW-DF2": 1.526, "PBEsol": 1.519}, "force_constant_eV_per_Å2": 18.2}, {"assignment": "N–C stretch of CH₃ on N", "at": "C97", "share_percent": 31, "modes": 1, "harmonic_per_cm": {"r²SCAN+rVV10": 1017, "rev-vdW-DF2": 990, "PBEsol": 1000}, "normal_intensity_km_per_mol": {"r²SCAN+rVV10": 24, "rev-vdW-DF2": 21, "PBEsol": 22}, "in_plane_intensity_km_per_mol": {"PBEsol": 63}, "bond_Å": {"r²SCAN+rVV10": 1.456, "rev-vdW-DF2": 1.461, "PBEsol": 1.45}, "force_constant_eV_per_Å2": 19.9}, {"assignment": "C–C stretch of CH₃ on C", "at": "C94", "share_percent": 32, "mixed_with": "N–C stretch of CH₂ on C and N (19%); Si–N stretch of N on two C and Si (18%)", "modes": 1, "harmonic_per_cm": {"r²SCAN+rVV10": 918, "rev-vdW-DF2": 892, "PBEsol": 901}, "harmonic_with_D_per_cm": 764, "normal_intensity_km_per_mol": {"r²SCAN+rVV10": 14, "rev-vdW-DF2": 14, "PBEsol": 12}, "in_plane_intensity_km_per_mol": {"PBEsol": 33}, "bond_Å": {"r²SCAN+rVV10": 1.521, "rev-vdW-DF2": 1.526, "PBEsol": 1.519}, "force_constant_eV_per_Å2": 18.2}, {"assignment": "rock of CH₂ on C and N", "at": "C95", "share_percent": 46, "mixed_with": "rock of CH₃ on C (45%)", "modes": 1, "harmonic_per_cm": {"r²SCAN+rVV10": 793, "rev-vdW-DF2": 776, "PBEsol": 761}, "harmonic_with_D_per_cm": 584, "normal_intensity_km_per_mol": {"r²SCAN+rVV10": 1.5, "rev-vdW-DF2": 1.4, "PBEsol": 1.5}, "in_plane_intensity_km_per_mol": {"PBEsol": 4.8}}, {"assignment": "Si–N stretch of N on two C and Si", "at": "N96", "share_percent": 44, "mixed_with": "N–C stretch of CH₃ on N (17%); N–C stretch of CH₂ on C and N (15%)", "modes": 1, "harmonic_per_cm": {"r²SCAN+rVV10": 686, "rev-vdW-DF2": 666, "PBEsol": 668}, "harmonic_with_D_per_cm": 623, "bond_Å": {"r²SCAN+rVV10": 1.731, "rev-vdW-DF2": 1.745, "PBEsol": 1.737}, "force_constant_eV_per_Å2": 20.1}, {"assignment": "skeletal bend at N on two C and Si", "at": "N96", "share_percent": 18, "mixed_with": "motion of the slab's own bonds (46%)", "coupling_percent": 6, "modes": 1, "harmonic_per_cm": {"r²SCAN+rVV10": 438, "rev-vdW-DF2": 426, "PBEsol": 422}, "harmonic_with_D_per_cm": 407, "normal_intensity_km_per_mol": {"r²SCAN+rVV10": 0.7, "rev-vdW-DF2": 0.6, "PBEsol": 0.4}}], "strongest_left_out_for_their_coupling": ["skeletal bend at Si on N and three Si"], "agreement": "rev-vdW-DF2's wavenumbers lie a mean 2.8% below r²SCAN+rVV10's, and it agrees on the order of 62 of 62 pairs of bands 20 to 200 cm⁻¹ apart. PBEsol's wavenumbers lie a mean 3.1% below r²SCAN+rVV10's, and it agrees on the order of 62 of 62 pairs of bands 20 to 200 cm⁻¹ apart.", "positions_Å": "Si55 8.71 10.36 13.73; C94 7.99 12.83 16.83; C95 7.62 12.07 15.57; N96 8.40 10.85 15.37; C97 8.18 9.84 16.40; H98 9.06 13.06 16.83; H99 7.76 12.26 17.73; H100 7.43 13.77 16.87; H101 6.54 11.82 15.59; H102 7.77 12.72 14.70; H103 8.62 10.16 17.35; H104 8.66 8.90 16.12; H105 7.11 9.65 16.56"}, "difference_spectrum": {"about": "r²SCAN+rVV10's harmonic spectrum of the moving groups alone, after the step less before, for a field along the normal, with Gaussian lines 20 cm⁻¹ wide at half height. These are its largest peaks above 970 cm⁻¹ that come from the bands given, each as the km/mol of one line of the same height. A band that only shifts makes a loss beside a gain, though one of the two can be too low or too weak to be listed. Gases aren't included. Nor are any groups that were held, whose intensities can change by as much or more, as an adsorbate screens or turns them.", "peaks": [{"per_cm": 3096, "gain": 11, "mostly": "antisymmetric C–H stretch of CH₃ on C"}, {"per_cm": 3030, "gain": 16, "mostly": "C–H stretch of CH₃ on N"}, {"per_cm": 2994, "gain": 6.9, "mostly": "C–H stretch of CH₂ on C and N"}, {"per_cm": 2952, "mostly": "symmetric C–H stretch of CH₃ on N"}, {"per_cm": 2156, "mostly": "Si–H stretch of SiH on three Si"}, {"per_cm": 1475, "gain": 5.0, "mostly": "antisymmetric deformation of CH₃ on C"}, {"per_cm": 1388, "gain": 15, "mostly": "umbrella of CH₃ on C"}, {"per_cm": 1240, "gain": 4.9, "mostly": "rock of CH₃ on N"}, {"per_cm": 1179, "gain": 2.0, "mostly": "N–C stretch of CH₂ on C and N"}, {"per_cm": 1139, "gain": 1.9, "mostly": "rock of CH₃ on N"}, {"per_cm": 1017, "gain": 24, "mostly": "N–C stretch of CH₃ on N"}], "held_groups": "By PBEsol's forces in fields of ±0.1 V/Å, and with each bond as a local mode, the held bonds' stretches' summed normal intensity goes from 95 to 88 km/mol for 7 Si–H."}, "run_times": ["r²SCAN+rVV10 relaxation in VASP, after a rough warm-up in PBEsol, 2 runs (80 to 91 atoms): 353 to 909 s each on 32 vCPUs (AMD EPYC).", "r²SCAN+rVV10 force constants and dipole derivatives by finite differences in VASP, after a rough warm-up in PBEsol, 5 runs (80 to 91 atoms): 908 to 4,254 s each on 32 vCPUs (AMD EPYC).", "r²SCAN+rVV10 forces in two fields along the normal in VASP, after a rough warm-up in PBEsol, 2 runs (80 to 91 atoms): 317 to 534 s each on 32 vCPUs (AMD EPYC).", "rev-vdW-DF2 relaxation in VASP, after a rough warm-up in PBEsol, 2 runs (80 to 91 atoms): 439 to 916 s each on 16 vCPUs (AMD EPYC, Intel Xeon).", "rev-vdW-DF2 force constants and dipole derivatives by finite differences in VASP, after a rough warm-up in PBEsol, 3 runs (80 to 91 atoms): 1,225 to 6,245 s each on 16 vCPUs (AMD EPYC, Intel Xeon).", "rev-vdW-DF2 forces in two fields along the normal in VASP, after a rough warm-up in PBEsol, 2 runs (80 to 91 atoms): 784 to 817 s each on 16 vCPUs (Intel Xeon).", "PBEsol relaxation in VASP, after a rough warm-up in PBEsol, 2 runs (80 to 91 atoms): 270 to 1,021 s each on 16 vCPUs (AMD EPYC).", "PBEsol force constants and dipole derivatives by finite differences in VASP, after a rough warm-up in PBEsol, 3 runs (80 to 91 atoms): 920 to 2,781 s each on 16 vCPUs (AMD EPYC, Intel Xeon).", "PBEsol Born charges by perturbation theory in VASP, after a rough warm-up in PBEsol, 2 runs (80 to 91 atoms): 1,192 to 1,198 s each on 16 vCPUs (AMD EPYC, Intel Xeon).", "PBEsol forces in two fields along the normal in VASP, after a rough warm-up in PBEsol, 2 runs (80 to 91 atoms): 228 to 290 s each on 16 vCPUs (AMD EPYC)."]}